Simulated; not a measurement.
{"material": "monolayer GaTe on NbC(100)", "family": "contacts to monolayer semiconductors", "design": {"channel": "GaTe", "contact": "NbC", "face": null}, "system": "monolayer GaTe on NbC(100)", "channel": "GaTe", "contact": "NbC", "contact_structure": "rock salt", "contact_face": "(100)", "method": "One unstrained sheet on a slab of the contact, relaxed in r²SCAN+rVV10 by our DFT code, with 0.1 eV of Gaussian smearing, from a structure that the learned potential PET-MAD had chosen and relaxed. The free sheet's HSE06 band edges, with spin–orbit shifts from r²SCAN in VASP, are placed by the electrostatic potential at the sheet's innermost atoms. The values are the cells' weighted mean.", "check_against_measurements": {"summary": "Against published spectra of 18 monolayers on clean conductors (such as those of Bruix et al.), hole barriers were 0.20 eV off (root mean square, and 0.64 at worst), and the change from one channel to another 0.13 eV off, while three monolayer transistors' electron barriers (Xing et al. and Liu et al.) were 0.16 to 0.63 eV under the calculated ones. The change from one contact to another is much less sure: in those spectra it was 0.23 eV off, no better than predicting no change (0.20), and in devices, mostly of thicker flakes that were calculated as one sheet, it was 0.34 eV off against 0.42, a gain that rests on one laboratory's series, with only 5 of 14 large calculated changes measured at half their size or more. One more measured contact gave no result, as its relaxation didn't settle. A later comparison, with one spectrum each of MoSSe, WSSe, PtTe₂, phosphorene, arsenene and PbI₂ (such as that of Sakano et al.), was worse: their hole barriers were 0.38 eV off (0.73 for phosphorene), and a change of channel 0.41 eV, against 0.73 for predicting none. Beyond those, only the dichalcogenides of Mo and W, PtSe₂, InSe and GaSe were compared. The other properties, the metallic compounds and most of the other contacts weren't.", "properties": {"electron barrier": {"bar": "missed, with an error of 0.23 eV in a change of contact in spectra, against 0.20 for predicting no change, though it met the bar in devices and, over all the spectra, for a change of channel", "least_change_taken_as_resolved": "0.45 eV"}, "hole barrier": {"bar": "missed, with an error of 0.23 eV in a change of contact in spectra, against 0.20 for predicting no change, though it met the bar in devices and, over all the spectra, for a change of channel", "least_change_taken_as_resolved": "0.45 eV"}}, "failed": {"a barrier's change between two contacts, against spectra": "an error in a change of 0.23 eV, against a bar of 0.40 and 0.20 for predicting no change, though it beat that against devices"}}, "limits": "This is an ideal, clean and static contact to an undoped sheet, unlike a metal that is evaporated straight onto one. The free sheet's edges are moved rigidly, which leaves out the contact's screening of the gap and the mixing of their states. Barriers read from transistors can be far lower. Only pure Fe, Co and Ni have spin, and no charge density wave is looked for, though a contact's free top layer can relax into one. The sheet can shift one thin slab's work function by up to about 0.3 eV.", "caution": "Some of these results are doubtful; see the notes after them.", "definitions": "The electron barrier is the sheet's conduction edge less the Fermi level, and the hole barrier the Fermi level less its valence edge. The spacing is between the two facing planes of atoms. The work of separation parts the two without letting either relax.", "free_sheet": {"structure": "GaSe type", "lattice_A": [4.064, 4.064], "ionisation_energy_eV": 5.626, "electron_affinity_eV": 3.504}, "values": {"electron_barrier_eV": 0.319, "hole_barrier_eV": 1.804, "work_function_of_slab_underside_eV": 3.668, "vacuum_level_change_on_adding_sheet_eV": 0.184, "rigid_work_of_separation_J_per_m2": 0.491, "spacing_between_outer_planes_A": 3.242}, "cells": [{"contact_thickness": "4 planes", "contact_strains": [0.0072, -0.0248], "area_A2": 157.33, "weight": 0.5, "values": {"electron_barrier_eV": 0.311, "hole_barrier_eV": 1.812, "work_function_of_slab_underside_eV": 3.637, "vacuum_level_change_on_adding_sheet_eV": 0.208, "rigid_work_of_separation_J_per_m2": 0.478, "spacing_between_outer_planes_A": 3.273}, "largest_force_eV_per_A": 0.026, "structure_from_learned_potential": {"cell_A": [[-0.0, 7.039, 0.0], [-22.351, -3.519, 0.0], [0.0, 0.0, 29.233]], "symbols": ["Ga", "Ga", "Te", "Te", "Ga", "Ga", "Te", "Te", "Ga", "Ga", "Te", "Te", "Ga", "Ga", "Te", "Te", "Ga", "Ga", "Te", "Te", "Ga", "Ga", "Te", "Te", "Ga", "Ga", "Te", "Te", "Ga", "Ga", "Te", "Te", "Ga", "Ga", "Te", "Te", "Ga", "Ga", "Te", "Te", "Ga", "Ga", "Te", "Te", "Nb", "Nb", "Nb", "Nb", "Nb", "Nb", "Nb", "Nb", "Nb", "Nb", "Nb", "Nb", "Nb", "Nb", "Nb", "Nb", "C", "C", "C", "C", "C", "C", "C", "C", "C", "C", "C", "C", "C", "C", "C", "C", "Nb", "Nb", "Nb", "Nb", "Nb", "Nb", "Nb", "Nb", "Nb", "Nb", "Nb", "Nb", "Nb", "Nb", "Nb", "Nb", "C", "C", "C", "C", "C", "C", "C", "C", "C", "C", "C", "C", "C", "C", "C", "C", "Nb", "Nb", "Nb", "Nb", "Nb", "Nb", "Nb", "Nb", "Nb", "Nb", "Nb", "Nb", "Nb", "Nb", "Nb", "Nb", "C", "C", "C", "C", "C", "C", "C", "C", "C", "C", "C", "C", "C", "C", "C", "C", "Nb", "Nb", "Nb", "Nb", "Nb", "Nb", "Nb", "Nb", "Nb", "Nb", "Nb", "Nb", "Nb", "Nb", "Nb", "Nb", "C", "C", "C", "C", "C", "C", "C", "C", "C", "C", "C", "C", "C", "C", "C", "C"], "positions_A": [[-26.384, 3.222, 20.883], [-26.387, 3.2, 18.461], [-26.401, 5.555, 22.172], [-26.397, 5.513, 17.132], [-22.343, 3.192, 20.919], [-22.347, 3.176, 18.492], [-22.355, 5.553, 22.168], [-22.334, 5.539, 17.255], [-24.387, 6.734, 20.89], [-24.391, 6.713, 18.458], [-24.381, 9.068, 22.181], [-24.385, 9.059, 17.167], [-18.261, 3.23, 20.956], [-18.257, 3.229, 18.534], [-18.241, 5.573, 22.233], [-18.262, 5.557, 17.224], [-20.284, 6.721, 20.96], [-20.288, 6.711, 18.542], [-20.302, 9.083, 22.206], [-20.286, 9.039, 17.262], [-14.157, 3.228, 20.909], [-14.15, 3.244, 18.483], [-14.154, 5.592, 22.148], [-14.149, 5.61, 17.24], [-16.227, 6.751, 20.925], [-16.218, 6.762, 18.495], [-16.197, 9.102, 22.187], [-16.215, 9.136, 17.24], [-10.112, 3.262, 20.857], [-10.106, 3.262, 18.426], [-10.089, 5.588, 22.151], [-10.101, 5.606, 17.103], [-12.112, 6.77, 20.888], [-12.101, 6.783, 18.464], [-12.113, 9.112, 22.164], [-12.112, 9.107, 17.155], [-6.045, 3.216, 20.861], [-6.052, 3.205, 18.437], [-6.074, 5.566, 22.12], [-6.04, 5.54, 17.158], [-8.086, 6.757, 20.833], [-8.085, 6.754, 18.398], [-8.088, 9.096, 22.111], [-8.087, 9.131, 17.138], [-2.78, 5.718, 13.695], [-1.382, 2.859, 13.674], [0.008, 0.006, 13.67], [-5.592, 4.414, 13.682], [-4.187, 1.552, 13.705], [-8.382, 3.067, 13.688], [-6.985, 0.219, 13.674], [-12.587, 4.621, 13.673], [-11.193, 1.764, 13.69], [-9.788, -1.106, 13.706], [-15.374, 3.292, 13.672], [-13.979, 0.434, 13.671], [-18.16, 1.98, 13.67], [-16.769, -0.882, 13.671], [-20.949, 0.669, 13.673], [-19.554, -2.195, 13.673], [-21.635, -1.428, 13.876], [-20.25, 2.763, 13.878], [-18.861, -0.099, 13.893], [-2.077, 0.776, 13.906], [-0.675, 4.945, 13.897], [-4.882, -0.542, 13.896], [-3.483, 3.643, 13.901], [-9.088, 0.978, 13.896], [-7.687, 5.166, 13.899], [-6.284, 2.312, 13.899], [-11.896, -0.332, 13.908], [-10.488, 3.835, 13.905], [-14.683, -1.657, 13.871], [-13.295, 2.535, 13.891], [-17.46, 4.061, 13.895], [-16.067, 1.192, 13.883], [-2.095, 0.77, 11.52], [-0.698, 4.949, 11.52], [-21.653, -1.43, 11.52], [-4.889, -0.55, 11.52], [-3.492, 3.629, 11.52], [-7.683, 5.169, 11.52], [-6.286, 2.31, 11.52], [-11.874, -0.33, 11.52], [-10.477, 3.849, 11.52], [-9.08, 0.99, 11.52], [-14.668, -1.65, 11.52], [-13.271, 2.53, 11.52], [-17.462, 4.069, 11.52], [-16.065, 1.21, 11.52], [-20.256, 2.75, 11.52], [-18.859, -0.11, 11.52], [-20.954, 0.66, 11.606], [-19.557, -2.2, 11.606], [-18.16, 1.98, 11.606], [-1.397, 2.86, 11.606], [0.0, 0.0, 11.606], [-4.191, 1.54, 11.606], [-2.794, 5.719, 11.606], [-8.382, 3.08, 11.606], [-6.985, 0.22, 11.606], [-5.588, 4.399, 11.606], [-11.176, 1.76, 11.606], [-9.779, -1.1, 11.606], [-13.97, 0.44, 11.606], [-12.572, 4.619, 11.606], [-16.763, -0.88, 11.606], [-15.366, 3.299, 11.606], [-1.397, 2.86, 9.388], [0.0, 0.0, 9.388], [-20.954, 0.66, 9.388], [-4.191, 1.54, 9.388], [-2.794, 5.719, 9.388], [-6.985, 0.22, 9.388], [-5.588, 4.399, 9.388], [-11.176, 1.76, 9.388], [-9.779, -1.1, 9.388], [-8.382, 3.08, 9.388], [-13.97, 0.44, 9.388], [-12.572, 4.619, 9.388], [-16.763, -0.88, 9.388], [-15.366, 3.299, 9.388], [-19.557, -2.2, 9.388], [-18.16, 1.98, 9.388], [-20.256, 2.75, 9.283], [-18.859, -0.11, 9.283], [-17.462, 4.069, 9.283], [-0.698, 4.949, 9.283], [-21.653, -1.43, 9.283], [-3.492, 3.629, 9.283], [-2.095, 0.77, 9.283], [-7.683, 5.169, 9.283], [-6.286, 2.31, 9.283], [-4.889, -0.55, 9.283], [-10.477, 3.849, 9.283], [-9.08, 0.99, 9.283], [-13.271, 2.53, 9.283], [-11.874, -0.33, 9.283], [-16.065, 1.21, 9.283], [-14.668, -1.65, 9.283], [-0.698, 4.949, 7.218], [-21.653, -1.43, 7.218], [-20.256, 2.75, 7.218], [-3.492, 3.629, 7.218], [-2.095, 0.77, 7.218], [-6.286, 2.31, 7.218], [-4.889, -0.55, 7.218], [-10.477, 3.849, 7.218], [-9.08, 0.99, 7.218], [-7.683, 5.169, 7.218], [-13.271, 2.53, 7.218], [-11.874, -0.33, 7.218], [-16.065, 1.21, 7.218], [-14.668, -1.65, 7.218], [-18.859, -0.11, 7.218], [-17.462, 4.069, 7.218], [-19.557, -2.2, 7.0], [-18.16, 1.98, 7.0], [-16.763, -0.88, 7.0], [0.0, 0.0, 7.0], [-20.954, 0.66, 7.0], [-2.794, 5.719, 7.0], [-1.397, 2.86, 7.0], [-6.985, 0.22, 7.0], [-5.588, 4.399, 7.0], [-4.191, 1.54, 7.0], [-9.779, -1.1, 7.0], [-8.382, 3.08, 7.0], [-12.572, 4.619, 7.0], [-11.176, 1.76, 7.0], [-15.366, 3.299, 7.0], [-13.97, 0.44, 7.0]]}, "structure_after_dft": {"cell_A": [[-0.0, 7.039, 0.0], [-22.351, -3.519, 0.0], [0.0, 0.0, 29.233]], "symbols": ["Ga", "Ga", "Te", "Te", "Ga", "Ga", "Te", "Te", "Ga", "Ga", "Te", "Te", "Ga", "Ga", "Te", "Te", "Ga", "Ga", "Te", "Te", "Ga", "Ga", "Te", "Te", "Ga", "Ga", "Te", "Te", "Ga", "Ga", "Te", "Te", "Ga", "Ga", "Te", "Te", "Ga", "Ga", "Te", "Te", "Ga", "Ga", "Te", "Te", "Nb", "Nb", "Nb", "Nb", "Nb", "Nb", "Nb", "Nb", "Nb", "Nb", "Nb", "Nb", "Nb", "Nb", "Nb", "Nb", "C", "C", "C", "C", "C", "C", "C", "C", "C", "C", "C", "C", "C", "C", "C", "C", "Nb", "Nb", "Nb", "Nb", "Nb", "Nb", "Nb", "Nb", "Nb", "Nb", "Nb", "Nb", "Nb", "Nb", "Nb", "Nb", "C", "C", "C", "C", "C", "C", "C", "C", "C", "C", "C", "C", "C", "C", "C", "C", "Nb", "Nb", "Nb", "Nb", "Nb", "Nb", "Nb", "Nb", "Nb", "Nb", "Nb", "Nb", "Nb", "Nb", "Nb", "Nb", "C", "C", "C", "C", "C", "C", "C", "C", "C", "C", "C", "C", "C", "C", "C", "C", "Nb", "Nb", "Nb", "Nb", "Nb", "Nb", "Nb", "Nb", "Nb", "Nb", "Nb", "Nb", "Nb", "Nb", "Nb", "Nb", "C", "C", "C", "C", "C", "C", "C", "C", "C", "C", "C", "C", "C", "C", "C", "C"], "positions_A": [[-26.383, 3.212, 20.769], [-26.395, 3.187, 18.342], [-26.391, 5.548, 22.043], [-26.41, 5.498, 17.022], [-22.336, 3.197, 20.793], [-22.345, 3.182, 18.356], [-22.348, 5.56, 22.028], [-22.33, 5.551, 17.123], [-24.383, 6.734, 20.762], [-24.396, 6.709, 18.322], [-24.374, 9.066, 22.046], [-24.398, 9.065, 17.042], [-18.247, 3.239, 20.827], [-18.243, 3.242, 18.394], [-18.239, 5.58, 22.1], [-18.262, 5.566, 17.082], [-20.274, 6.728, 20.832], [-20.279, 6.722, 18.406], [-20.292, 9.092, 22.065], [-20.279, 9.044, 17.126], [-14.151, 3.228, 20.805], [-14.144, 3.252, 18.366], [-14.156, 5.592, 22.04], [-14.137, 5.618, 17.121], [-16.218, 6.763, 20.811], [-16.213, 6.773, 18.367], [-16.198, 9.111, 22.071], [-16.206, 9.15, 17.1], [-10.111, 3.251, 20.766], [-10.103, 3.256, 18.328], [-10.087, 5.578, 22.048], [-10.116, 5.602, 17.013], [-12.111, 6.763, 20.797], [-12.102, 6.787, 18.367], [-12.113, 9.105, 22.062], [-12.102, 9.099, 17.049], [-6.047, 3.201, 20.758], [-6.059, 3.193, 18.327], [-6.068, 5.555, 22.002], [-6.04, 5.522, 17.046], [-8.086, 6.746, 20.732], [-8.084, 6.744, 18.284], [-8.085, 9.083, 22.007], [-8.091, 9.133, 17.032], [-2.776, 5.72, 13.747], [-1.38, 2.857, 13.719], [0.01, 0.006, 13.712], [-5.589, 4.413, 13.733], [-4.184, 1.551, 13.755], [-8.38, 3.067, 13.739], [-6.984, 0.219, 13.716], [-12.587, 4.619, 13.716], [-11.192, 1.76, 13.741], [-9.787, -1.108, 13.754], [-15.376, 3.291, 13.725], [-13.98, 0.433, 13.716], [-18.16, 1.979, 13.717], [-16.769, -0.886, 13.719], [-20.947, 0.67, 13.723], [-19.551, -2.194, 13.724], [-21.639, -1.426, 13.843], [-20.252, 2.763, 13.844], [-18.861, -0.101, 13.866], [-2.083, 0.776, 13.881], [-0.681, 4.949, 13.868], [-4.881, -0.542, 13.865], [-3.484, 3.639, 13.869], [-9.087, 0.981, 13.865], [-7.688, 5.168, 13.872], [-6.283, 2.312, 13.872], [-11.888, -0.334, 13.878], [-10.484, 3.839, 13.87], [-14.681, -1.657, 13.84], [-13.289, 2.53, 13.86], [-17.462, 4.062, 13.872], [-16.067, 1.195, 13.848], [-2.095, 0.77, 11.552], [-0.698, 4.949, 11.552], [-21.653, -1.43, 11.552], [-4.889, -0.55, 11.552], [-3.492, 3.629, 11.552], [-7.683, 5.169, 11.552], [-6.286, 2.31, 11.552], [-11.874, -0.33, 11.552], [-10.477, 3.849, 11.552], [-9.08, 0.99, 11.552], [-14.668, -1.65, 11.552], [-13.271, 2.53, 11.552], [-17.462, 4.069, 11.552], [-16.065, 1.21, 11.552], [-20.256, 2.75, 11.552], [-18.859, -0.11, 11.552], [-20.954, 0.66, 11.67], [-19.557, -2.2, 11.67], [-18.16, 1.98, 11.67], [-1.397, 2.86, 11.67], [0.0, 0.0, 11.67], [-4.191, 1.54, 11.67], [-2.794, 5.719, 11.67], [-8.382, 3.08, 11.67], [-6.985, 0.22, 11.67], [-5.588, 4.399, 11.67], [-11.176, 1.76, 11.67], [-9.779, -1.1, 11.67], [-13.97, 0.44, 11.67], [-12.572, 4.619, 11.67], [-16.763, -0.88, 11.67], [-15.366, 3.299, 11.67], [-1.397, 2.86, 9.445], [0.0, 0.0, 9.445], [-20.954, 0.66, 9.445], [-4.191, 1.54, 9.445], [-2.794, 5.719, 9.445], [-6.985, 0.22, 9.445], [-5.588, 4.399, 9.445], [-11.176, 1.76, 9.445], [-9.779, -1.1, 9.445], [-8.382, 3.08, 9.445], [-13.97, 0.44, 9.445], [-12.572, 4.619, 9.445], [-16.763, -0.88, 9.445], [-15.366, 3.299, 9.445], [-19.557, -2.2, 9.445], [-18.16, 1.98, 9.445], [-20.256, 2.75, 9.303], [-18.859, -0.11, 9.303], [-17.462, 4.069, 9.303], [-0.698, 4.949, 9.303], [-21.653, -1.43, 9.303], [-3.492, 3.629, 9.303], [-2.095, 0.77, 9.303], [-7.683, 5.169, 9.303], [-6.286, 2.31, 9.303], [-4.889, -0.55, 9.303], [-10.477, 3.849, 9.303], [-9.08, 0.99, 9.303], [-13.271, 2.53, 9.303], [-11.874, -0.33, 9.303], [-16.065, 1.21, 9.303], [-14.668, -1.65, 9.303], [-0.698, 4.949, 7.262], [-21.653, -1.43, 7.262], [-20.256, 2.75, 7.262], [-3.492, 3.629, 7.262], [-2.095, 0.77, 7.262], [-6.286, 2.31, 7.262], [-4.889, -0.55, 7.262], [-10.477, 3.849, 7.262], [-9.08, 0.99, 7.262], [-7.683, 5.169, 7.262], [-13.271, 2.53, 7.262], [-11.874, -0.33, 7.262], [-16.065, 1.21, 7.262], [-14.668, -1.65, 7.262], [-18.859, -0.11, 7.262], [-17.462, 4.069, 7.262], [-19.557, -2.2, 7.089], [-18.16, 1.98, 7.089], [-16.763, -0.88, 7.089], [0.0, 0.0, 7.089], [-20.954, 0.66, 7.089], [-2.794, 5.719, 7.089], [-1.397, 2.86, 7.089], [-6.985, 0.22, 7.089], [-5.588, 4.399, 7.089], [-4.191, 1.54, 7.089], [-9.779, -1.1, 7.089], [-8.382, 3.08, 7.089], [-12.572, 4.619, 7.089], [-11.176, 1.76, 7.089], [-15.366, 3.299, 7.089], [-13.97, 0.44, 7.089]]}}, {"contact_thickness": "5 planes", "contact_strains": [0.0072, -0.0248], "area_A2": 157.33, "weight": 0.5, "values": {"electron_barrier_eV": 0.326, "hole_barrier_eV": 1.796, "work_function_of_slab_underside_eV": 3.699, "vacuum_level_change_on_adding_sheet_eV": 0.16, "rigid_work_of_separation_J_per_m2": 0.503, "spacing_between_outer_planes_A": 3.21}, "largest_force_eV_per_A": 0.007, "structure_from_learned_potential": {"cell_A": [[-0.0, 7.039, 0.0], [-22.351, -3.519, 0.0], [0.0, 0.0, 31.466]], "symbols": ["Ga", "Ga", "Te", "Te", "Ga", "Ga", "Te", "Te", "Ga", "Ga", "Te", "Te", "Ga", "Ga", "Te", "Te", "Ga", "Ga", "Te", "Te", "Ga", "Ga", "Te", "Te", "Ga", "Ga", "Te", "Te", "Ga", "Ga", "Te", "Te", "Ga", "Ga", "Te", "Te", "Ga", "Ga", "Te", "Te", "Ga", "Ga", "Te", "Te", "Nb", "Nb", "Nb", "Nb", "Nb", "Nb", "Nb", "Nb", "Nb", "Nb", "Nb", "Nb", "Nb", "Nb", "Nb", "Nb", "C", "C", "C", "C", "C", "C", "C", "C", "C", "C", "C", "C", "C", "C", "C", "C", "Nb", "Nb", "Nb", "Nb", "Nb", "Nb", "Nb", "Nb", "Nb", "Nb", "Nb", "Nb", "Nb", "Nb", "Nb", "Nb", "C", "C", "C", "C", "C", "C", "C", "C", "C", "C", "C", "C", "C", "C", "C", "C", "Nb", "Nb", "Nb", "Nb", "Nb", "Nb", "Nb", "Nb", "Nb", "Nb", "Nb", "Nb", "Nb", "Nb", "Nb", "Nb", "C", "C", "C", "C", "C", "C", "C", "C", "C", "C", "C", "C", "C", "C", "C", "C", "Nb", "Nb", "Nb", "Nb", "Nb", "Nb", "Nb", "Nb", "Nb", "Nb", "Nb", "Nb", "Nb", "Nb", "Nb", "Nb", "C", "C", "C", "C", "C", "C", "C", "C", "C", "C", "C", "C", "C", "C", "C", "C", "Nb", "Nb", "Nb", "Nb", "Nb", "Nb", "Nb", "Nb", "Nb", "Nb", "Nb", "Nb", "Nb", "Nb", "Nb", "Nb", "C", "C", "C", "C", "C", "C", "C", "C", "C", "C", "C", "C", "C", "C", "C", "C"], "positions_A": [[-32.614, 4.194, 23.212], [-32.619, 4.19, 20.796], [-32.62, 6.55, 24.465], [-32.611, 6.511, 19.498], [-28.546, 4.226, 23.159], [-28.537, 4.241, 20.73], [-28.522, 6.577, 24.418], [-28.533, 6.618, 19.48], [-30.591, 7.74, 23.193], [-30.583, 7.744, 20.768], [-30.562, 10.084, 24.466], [-30.587, 10.088, 19.475], [-24.448, 4.241, 23.121], [-24.441, 4.25, 20.697], [-24.448, 6.574, 24.408], [-24.451, 6.571, 19.377], [-26.48, 7.741, 23.146], [-26.473, 7.759, 20.722], [-26.483, 10.101, 24.388], [-26.476, 10.11, 19.463], [-20.417, 4.195, 23.086], [-20.42, 4.187, 20.653], [-20.434, 6.541, 24.354], [-20.42, 6.562, 19.406], [-22.45, 7.755, 23.093], [-22.448, 7.75, 20.662], [-22.434, 10.08, 24.387], [-22.448, 10.106, 19.35], [-16.378, 4.188, 23.137], [-16.386, 4.167, 20.713], [-16.385, 6.517, 24.435], [-16.401, 6.484, 19.383], [-18.38, 7.698, 23.126], [-18.391, 7.684, 20.706], [-18.412, 10.049, 24.386], [-18.384, 10.003, 19.404], [-12.315, 4.163, 23.177], [-12.322, 4.152, 20.752], [-12.33, 6.53, 24.417], [-12.309, 6.512, 19.521], [-14.374, 7.696, 23.145], [-14.383, 7.679, 20.713], [-14.363, 10.038, 24.424], [-14.371, 10.037, 19.441], [-2.811, 5.722, 15.936], [-1.414, 2.864, 15.959], [-0.006, -0.011, 15.966], [-5.598, 4.389, 15.933], [-4.203, 1.535, 15.93], [-8.388, 3.079, 15.93], [-6.994, 0.214, 15.933], [-12.566, 4.626, 15.929], [-11.172, 1.767, 15.931], [-9.778, -1.097, 15.931], [-15.351, 3.298, 15.947], [-13.958, 0.441, 15.93], [-18.162, 1.997, 15.95], [-16.755, -0.871, 15.965], [-20.952, 0.649, 15.941], [-19.559, -2.193, 15.933], [-21.66, -1.438, 16.157], [-20.256, 2.748, 16.161], [-18.852, -0.105, 16.159], [-2.114, 0.763, 16.166], [-0.707, 4.936, 16.16], [-4.908, -0.556, 16.133], [-3.518, 3.632, 16.159], [-9.085, 0.995, 16.154], [-7.685, 5.154, 16.159], [-6.295, 2.29, 16.138], [-11.862, -0.326, 16.131], [-10.478, 3.863, 16.139], [-14.647, -1.648, 16.166], [-13.249, 2.524, 16.15], [-17.452, 4.082, 16.155], [-16.053, 1.224, 16.164], [-2.095, 0.77, 13.807], [-0.698, 4.949, 13.807], [-21.653, -1.43, 13.807], [-4.889, -0.55, 13.807], [-3.492, 3.629, 13.807], [-7.683, 5.169, 13.807], [-6.286, 2.31, 13.807], [-11.874, -0.33, 13.807], [-10.477, 3.849, 13.807], [-9.08, 0.99, 13.807], [-14.668, -1.65, 13.807], [-13.271, 2.53, 13.807], [-17.462, 4.069, 13.807], [-16.065, 1.21, 13.807], [-20.256, 2.75, 13.807], [-18.859, -0.11, 13.807], [-20.954, 0.66, 13.843], [-19.557, -2.2, 13.843], [-18.16, 1.98, 13.843], [-1.397, 2.86, 13.843], [0.0, 0.0, 13.843], [-4.191, 1.54, 13.843], [-2.794, 5.719, 13.843], [-8.382, 3.08, 13.843], [-6.985, 0.22, 13.843], [-5.588, 4.399, 13.843], [-11.176, 1.76, 13.843], [-9.779, -1.1, 13.843], [-13.97, 0.44, 13.843], [-12.572, 4.619, 13.843], [-16.763, -0.88, 13.843], [-15.366, 3.299, 13.843], [-1.397, 2.86, 11.571], [0.0, 0.0, 11.571], [-20.954, 0.66, 11.571], [-4.191, 1.54, 11.571], [-2.794, 5.719, 11.571], [-6.985, 0.22, 11.571], [-5.588, 4.399, 11.571], [-11.176, 1.76, 11.571], [-9.779, -1.1, 11.571], [-8.382, 3.08, 11.571], [-13.97, 0.44, 11.571], [-12.572, 4.619, 11.571], [-16.763, -0.88, 11.571], [-15.366, 3.299, 11.571], [-19.557, -2.2, 11.571], [-18.16, 1.98, 11.571], [-20.256, 2.75, 11.58], [-18.859, -0.11, 11.58], [-17.462, 4.069, 11.58], [-0.698, 4.949, 11.58], [-21.653, -1.43, 11.58], [-3.492, 3.629, 11.58], [-2.095, 0.77, 11.58], [-7.683, 5.169, 11.58], [-6.286, 2.31, 11.58], [-4.889, -0.55, 11.58], [-10.477, 3.849, 11.58], [-9.08, 0.99, 11.58], [-13.271, 2.53, 11.58], [-11.874, -0.33, 11.58], [-16.065, 1.21, 11.58], [-14.668, -1.65, 11.58], [-0.698, 4.949, 9.36], [-21.653, -1.43, 9.36], [-20.256, 2.75, 9.36], [-3.492, 3.629, 9.36], [-2.095, 0.77, 9.36], [-6.286, 2.31, 9.36], [-4.889, -0.55, 9.36], [-10.477, 3.849, 9.36], [-9.08, 0.99, 9.36], [-7.683, 5.169, 9.36], [-13.271, 2.53, 9.36], [-11.874, -0.33, 9.36], [-16.065, 1.21, 9.36], [-14.668, -1.65, 9.36], [-18.859, -0.11, 9.36], [-17.462, 4.069, 9.36], [-19.557, -2.2, 9.303], [-18.16, 1.98, 9.303], [-16.763, -0.88, 9.303], [0.0, 0.0, 9.303], [-20.954, 0.66, 9.303], [-2.794, 5.719, 9.303], [-1.397, 2.86, 9.303], [-6.985, 0.22, 9.303], [-5.588, 4.399, 9.303], [-4.191, 1.54, 9.303], [-9.779, -1.1, 9.303], [-8.382, 3.08, 9.303], [-12.572, 4.619, 9.303], [-11.176, 1.76, 9.303], [-15.366, 3.299, 9.303], [-13.97, 0.44, 9.303], [0.0, 0.0, 7.222], [-20.954, 0.66, 7.222], [-19.557, -2.2, 7.222], [-2.794, 5.719, 7.222], [-1.397, 2.86, 7.222], [-5.588, 4.399, 7.222], [-4.191, 1.54, 7.222], [-9.779, -1.1, 7.222], [-8.382, 3.08, 7.222], [-6.985, 0.22, 7.222], [-12.572, 4.619, 7.222], [-11.176, 1.76, 7.222], [-15.366, 3.299, 7.222], [-13.97, 0.44, 7.222], [-18.16, 1.98, 7.222], [-16.763, -0.88, 7.222], [-18.859, -0.11, 7.0], [-17.462, 4.069, 7.0], [-16.065, 1.21, 7.0], [-21.653, -1.43, 7.0], [-20.256, 2.75, 7.0], [-2.095, 0.77, 7.0], [-0.698, 4.949, 7.0], [-6.286, 2.31, 7.0], [-4.889, -0.55, 7.0], [-3.492, 3.629, 7.0], [-9.08, 0.99, 7.0], [-7.683, 5.169, 7.0], [-11.874, -0.33, 7.0], [-10.477, 3.849, 7.0], [-14.668, -1.65, 7.0], [-13.271, 2.53, 7.0]]}, "structure_after_dft": {"cell_A": [[-0.0, 7.039, 0.0], [-22.351, -3.519, 0.0], [0.0, 0.0, 31.466]], "symbols": ["Ga", "Ga", "Te", "Te", "Ga", "Ga", "Te", "Te", "Ga", "Ga", "Te", "Te", "Ga", "Ga", "Te", "Te", "Ga", "Ga", "Te", "Te", "Ga", "Ga", "Te", "Te", "Ga", "Ga", "Te", "Te", "Ga", "Ga", "Te", "Te", "Ga", "Ga", "Te", "Te", "Ga", "Ga", "Te", "Te", "Ga", "Ga", "Te", "Te", "Nb", "Nb", "Nb", "Nb", "Nb", "Nb", "Nb", "Nb", "Nb", "Nb", "Nb", "Nb", "Nb", "Nb", "Nb", "Nb", "C", "C", "C", "C", "C", "C", "C", "C", "C", "C", "C", "C", "C", "C", "C", "C", "Nb", "Nb", "Nb", "Nb", "Nb", "Nb", "Nb", "Nb", "Nb", "Nb", "Nb", "Nb", "Nb", "Nb", "Nb", "Nb", "C", "C", "C", "C", "C", "C", "C", "C", "C", "C", "C", "C", "C", "C", "C", "C", "Nb", "Nb", "Nb", "Nb", "Nb", "Nb", "Nb", "Nb", "Nb", "Nb", "Nb", "Nb", "Nb", "Nb", "Nb", "Nb", "C", "C", "C", "C", "C", "C", "C", "C", "C", "C", "C", "C", "C", "C", "C", "C", "Nb", "Nb", "Nb", "Nb", "Nb", "Nb", "Nb", "Nb", "Nb", "Nb", "Nb", "Nb", "Nb", "Nb", "Nb", "Nb", "C", "C", "C", "C", "C", "C", "C", "C", "C", "C", "C", "C", "C", "C", "C", "C", "Nb", "Nb", "Nb", "Nb", "Nb", "Nb", "Nb", "Nb", "Nb", "Nb", "Nb", "Nb", "Nb", "Nb", "Nb", "Nb", "C", "C", "C", "C", "C", "C", "C", "C", "C", "C", "C", "C", "C", "C", "C", "C"], "positions_A": [[-32.602, 4.197, 23.053], [-32.598, 4.198, 20.629], [-32.621, 6.559, 24.289], [-32.61, 6.51, 19.329], [-28.54, 4.225, 23.013], [-28.531, 4.239, 20.566], [-28.527, 6.575, 24.268], [-28.523, 6.632, 19.316], [-30.584, 7.746, 23.036], [-30.573, 7.758, 20.598], [-30.56, 10.085, 24.311], [-30.586, 10.093, 19.286], [-24.444, 4.233, 23.006], [-24.436, 4.246, 20.577], [-24.445, 6.565, 24.285], [-24.442, 6.553, 19.244], [-26.471, 7.728, 23.018], [-26.465, 7.749, 20.583], [-26.483, 10.092, 24.248], [-26.451, 10.1, 19.325], [-20.414, 4.197, 22.945], [-20.426, 4.185, 20.498], [-20.431, 6.538, 24.214], [-20.431, 6.578, 19.266], [-22.454, 7.752, 22.973], [-22.454, 7.746, 20.533], [-22.424, 10.078, 24.254], [-22.462, 10.106, 19.226], [-16.383, 4.191, 22.991], [-16.401, 4.161, 20.562], [-16.377, 6.523, 24.273], [-16.425, 6.473, 19.239], [-18.382, 7.699, 22.991], [-18.404, 7.678, 20.566], [-18.41, 10.051, 24.237], [-18.388, 9.986, 19.26], [-12.316, 4.17, 23.01], [-12.326, 4.159, 20.575], [-12.331, 6.541, 24.235], [-12.302, 6.529, 19.361], [-14.377, 7.707, 22.976], [-14.394, 7.684, 20.531], [-14.362, 10.044, 24.255], [-14.396, 10.054, 19.273], [-2.813, 5.724, 15.995], [-1.415, 2.86, 16.027], [-0.003, -0.014, 16.034], [-5.598, 4.385, 16.0], [-4.202, 1.532, 15.984], [-8.385, 3.076, 15.988], [-6.995, 0.21, 15.996], [-12.565, 4.629, 15.984], [-11.169, 1.77, 15.995], [-9.774, -1.095, 15.991], [-15.342, 3.296, 16.016], [-13.953, 0.437, 15.984], [-18.162, 2.003, 16.018], [-16.751, -0.867, 16.035], [-20.948, 0.642, 16.008], [-19.558, -2.195, 15.987], [-21.657, -1.439, 16.153], [-20.256, 2.75, 16.158], [-18.853, -0.104, 16.149], [-2.11, 0.764, 16.16], [-0.706, 4.937, 16.152], [-4.908, -0.556, 16.125], [-3.514, 3.63, 16.15], [-9.085, 0.996, 16.152], [-7.685, 5.154, 16.149], [-6.293, 2.29, 16.125], [-11.863, -0.323, 16.116], [-10.478, 3.866, 16.128], [-14.649, -1.644, 16.166], [-13.25, 2.528, 16.141], [-17.453, 4.082, 16.144], [-16.052, 1.222, 16.157], [-2.095, 0.77, 13.87], [-0.698, 4.949, 13.87], [-21.653, -1.43, 13.87], [-4.889, -0.55, 13.87], [-3.492, 3.629, 13.87], [-7.683, 5.169, 13.87], [-6.286, 2.31, 13.87], [-11.874, -0.33, 13.87], [-10.477, 3.849, 13.87], [-9.08, 0.99, 13.87], [-14.668, -1.65, 13.87], [-13.271, 2.53, 13.87], [-17.462, 4.069, 13.87], [-16.065, 1.21, 13.87], [-20.256, 2.75, 13.87], [-18.859, -0.11, 13.87], [-20.954, 0.66, 13.878], [-19.557, -2.2, 13.878], [-18.16, 1.98, 13.878], [-1.397, 2.86, 13.878], [0.0, 0.0, 13.878], [-4.191, 1.54, 13.878], [-2.794, 5.719, 13.878], [-8.382, 3.08, 13.878], [-6.985, 0.22, 13.878], [-5.588, 4.399, 13.878], [-11.176, 1.76, 13.878], [-9.779, -1.1, 13.878], [-13.97, 0.44, 13.878], [-12.572, 4.619, 13.878], [-16.763, -0.88, 13.878], [-15.366, 3.299, 13.878], [-1.397, 2.86, 11.623], [0.0, 0.0, 11.623], [-20.954, 0.66, 11.623], [-4.191, 1.54, 11.623], [-2.794, 5.719, 11.623], [-6.985, 0.22, 11.623], [-5.588, 4.399, 11.623], [-11.176, 1.76, 11.623], [-9.779, -1.1, 11.623], [-8.382, 3.08, 11.623], [-13.97, 0.44, 11.623], [-12.572, 4.619, 11.623], [-16.763, -0.88, 11.623], [-15.366, 3.299, 11.623], [-19.557, -2.2, 11.623], [-18.16, 1.98, 11.623], [-20.256, 2.75, 11.626], [-18.859, -0.11, 11.626], [-17.462, 4.069, 11.626], [-0.698, 4.949, 11.626], [-21.653, -1.43, 11.626], [-3.492, 3.629, 11.626], [-2.095, 0.77, 11.626], [-7.683, 5.169, 11.626], [-6.286, 2.31, 11.626], [-4.889, -0.55, 11.626], [-10.477, 3.849, 11.626], [-9.08, 0.99, 11.626], [-13.271, 2.53, 11.626], [-11.874, -0.33, 11.626], [-16.065, 1.21, 11.626], [-14.668, -1.65, 11.626], [-0.698, 4.949, 9.394], [-21.653, -1.43, 9.394], [-20.256, 2.75, 9.394], [-3.492, 3.629, 9.394], [-2.095, 0.77, 9.394], [-6.286, 2.31, 9.394], [-4.889, -0.55, 9.394], [-10.477, 3.849, 9.394], [-9.08, 0.99, 9.394], [-7.683, 5.169, 9.394], [-13.271, 2.53, 9.394], [-11.874, -0.33, 9.394], [-16.065, 1.21, 9.394], [-14.668, -1.65, 9.394], [-18.859, -0.11, 9.394], [-17.462, 4.069, 9.394], [-19.557, -2.2, 9.366], [-18.16, 1.98, 9.366], [-16.763, -0.88, 9.366], [0.0, 0.0, 9.366], [-20.954, 0.66, 9.366], [-2.794, 5.719, 9.366], [-1.397, 2.86, 9.366], [-6.985, 0.22, 9.366], [-5.588, 4.399, 9.366], [-4.191, 1.54, 9.366], [-9.779, -1.1, 9.366], [-8.382, 3.08, 9.366], [-12.572, 4.619, 9.366], [-11.176, 1.76, 9.366], [-15.366, 3.299, 9.366], [-13.97, 0.44, 9.366], [0.0, 0.0, 7.265], [-20.954, 0.66, 7.265], [-19.557, -2.2, 7.265], [-2.794, 5.719, 7.265], [-1.397, 2.86, 7.265], [-5.588, 4.399, 7.265], [-4.191, 1.54, 7.265], [-9.779, -1.1, 7.265], [-8.382, 3.08, 7.265], [-6.985, 0.22, 7.265], [-12.572, 4.619, 7.265], [-11.176, 1.76, 7.265], [-15.366, 3.299, 7.265], [-13.97, 0.44, 7.265], [-18.16, 1.98, 7.265], [-16.763, -0.88, 7.265], [-18.859, -0.11, 7.082], [-17.462, 4.069, 7.082], [-16.065, 1.21, 7.082], [-21.653, -1.43, 7.082], [-20.256, 2.75, 7.082], [-2.095, 0.77, 7.082], [-0.698, 4.949, 7.082], [-6.286, 2.31, 7.082], [-4.889, -0.55, 7.082], [-3.492, 3.629, 7.082], [-9.08, 0.99, 7.082], [-7.683, 5.169, 7.082], [-11.874, -0.33, 7.082], [-10.477, 3.849, 7.082], [-14.668, -1.65, 7.082], [-13.271, 2.53, 7.082]]}}], "notes_on_the_results": {"notes": ["some of the sheet's atoms lie about a bond's length from the contact's, so mixed states may lie in its gap"]}, "run_times": ["starting structure from the learned potential PET-MAD, 2 runs (172 to 204 atoms): 89 to 93 s each on 16 vCPUs (AMD EPYC).", "r²SCAN+rVV10 relaxation in our DFT code, 2 runs (172 to 204 atoms): 2,363 to 3,286 s each on 60 vCPUs (Intel Xeon).", "r²SCAN+rVV10 single point in our DFT code, 2 runs (172 to 204 atoms): 480 to 541 s each on 60 vCPUs (Intel Xeon).", "r²SCAN+rVV10 single points on the whole and its two parts in our DFT code, 2 runs (172 to 204 atoms): 496 to 853 s each on 60 vCPUs (Intel Xeon)."]}